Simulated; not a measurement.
{"formula": "La3In4Al2", "space_group": "C2/m", "property": "electric field gradients and quadrupole couplings", "method": {"name": "r²SCAN", "program": "dft", "known_error": "In our tests on 74 crystals, 83 quadrupole couplings of various elements lay typically 10% from the measured ones, and within 25% four times in five, though small ones can be far off."}, "notes": ["The gradients are for atoms at rest. Vzz is the tensor's principal value of largest size. A coupling is the size of eQVzz/h, for the isotope's tabulated quadrupole moment Q (Stone, IAEA, INDC(NDS)-0833, 2021). A site's number counts its element's sites in the structure's order.", "Spin–orbit coupling is left out, which can move the gradients at and beside In. In our tests it moved some heavy elements' by next to nothing, and Bi's in Bi₂Se₃ by over half."], "caution": "Some of these results are doubtful; see the notes after them.", "values": {"sites": {"La1": {"Vzz_1e21_V_per_m2": 2.0, "asymmetry": 0.75, "isotope": "139La", "quadrupole_coupling_size_MHz": 9.96, "highest_NQR_line_MHz": 2.01}, "La2": {"Vzz_1e21_V_per_m2": 1.23, "asymmetry": 0.72, "isotope": "139La", "quadrupole_coupling_size_MHz": 6.13, "highest_NQR_line_MHz": 1.24}, "In1": {"Vzz_1e21_V_per_m2": 3.2, "asymmetry": 0.9, "isotope": "115In", "quadrupole_coupling_size_MHz": 59.8, "highest_NQR_line_MHz": 9.27}, "In2": {"Vzz_1e21_V_per_m2": 4.83, "asymmetry": 0.42, "isotope": "115In", "quadrupole_coupling_size_MHz": 90.2, "highest_NQR_line_MHz": 14.8}, "Al": {"Vzz_1e21_V_per_m2": 1.59, "asymmetry": 0.0, "Vzz_axis": "at 87° to its shortest bond (to In)", "isotope": "27Al", "quadrupole_coupling_size_MHz": 5.62, "highest_NQR_line_MHz": 1.69}}}, "structure": {"cell": {"a": 11.632, "b": 4.836, "c": 9.267, "beta": 110.99}, "sites": [["La", "2a", 0, 0, 0], ["La", "4i", 0.3327, 0, 0.3338], ["In", "4i", 0.0663, 0, 0.395], ["In", "4i", 0.2959, 0, 0.9553], ["Al", "4i", 0.3968, 0, 0.7261]], "relaxed_in": "r²SCAN", "starting_structure": "a calculated one from the Alexandria database"}, "ground_state": {"method": "r²SCAN", "program": "dft", "energy_above_hull_meV_per_atom": 28, "magnetic_order": "none"}, "notes_on_the_results": {"notes": ["By Löwdin's projections, Al's p orbital along the axis of Vzz holds 0.70 electrons, and the two across it 0.73 each on average. These counts move charge from anions to cations, so they compare only between sites with like neighbours, and to about 0.03 electron. In our tests an imbalance of under 0.2 electron followed the gradient poorly.", "At La1, La2, In1 and In2, a coarser mesh of k-points may change the gradient by up to a quarter, or by 0.04 × 10²¹ V/m² where it is small.", "Where the asymmetry is near 1, Vzz's sign and axis say little.", "The remaining notes are on the crystal's structure and ground state.", "Started from a learned potential's guess instead, DFT relaxes the crystal into another form, with space group C2/m and 28.26 Å³ per atom, which is 8 meV per atom lower, and which the energy above the hull doesn't count."]}, "run_times": {"this_property": ["r²SCAN single point with electric field gradients, 2 runs (9 atoms): 15 s (810 k-points) and 32 s (1,728 k-points) on 16 vCPUs (AMD EPYC).", "r²SCAN single point (9 atoms, 400 k-points): 15 s on 16 vCPUs (AMD EPYC).", "Together these used 17 vCPU-minutes."]}}